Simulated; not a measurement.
{"material": "amorphous SiO₂/largely crystalline HfO₂ with an oxide layer of 75% Be and 25% Sc", "family": "dipole layers between amorphous silica and largely crystalline hafnia", "design": {"dopant": "Sc", "codopant": "Be", "share": 75}, "added_cations_1e14_per_cm2": {"Be": 5.44, "Sc": 1.81}, "method": "Learned potentials made this structure. NEP89 quenched the two films, and PET-MAD relaxed them, and then, with every mass set to 25 u, melted the middle of the stack at 5000 K, held it at 3200 K for 4.5 ps, cooled it to 1400 K in 9 ps and then to 100 K, and relaxed it. r²SCAN at 500 eV (PAW, Γ point, dipole correction) then relaxed it for up to 12 steps, towards 0.12 eV/Å. Atoms tagged 0 stayed where the potentials put them, and those tagged 2 moved as one body. The undoped stacks' and crystalline oxides' values were calculated beforehand in the DFT code, with the same PAW files. A threshold shift is the vacuum step of a blank, which is the same stack with a layer of HfO₂, less this stack's.", "check_against_measurements": "This method missed its check: for six elements, differences between mean shifts were 0.32 V off, where 0.25 was allowed and predicting no change gives 0.44. That supports a large change's direction, and not its size. The other quantities are unchecked. No measured shift was compared for Be. Measured with Sc alone, in other stacks: −0.05 V for a whole film of its oxide, with fixed charge taken out (Adachi et al., ECS Transactions 11(4), 157, 2007).", "limits": "There is no silicon channel, gate metal or fixed charge, and the layer was put at the interface by hand. The potentials have no explicit long-range electrostatics. PET-MAD's energies favour large dipoles more than r²SCAN's do, so it probably exaggerates differences between layers. The slab's free faces can set its gap. The melt's height is fixed by an assumed volume for each oxide, which the added thickness mostly repeats.", "note": "This is one small glass. Its step scatters from glass to glass by 0.6 to 1.2 V, depending on the layer, so only the mean of many is a prediction. A state's shares are as the DFT code divides it among the atoms, and another division would give other shares.", "zero_of_the_shifts": "The blank only adds HfO₂ to HfO₂, which should shift nothing, yet its vacuum step lies 0.26 ± 0.05 V from that of the stack with no layer, for an unknown cause. So the zero of these shifts is unsure by about that much, and those from the blank were mostly more negative than the measured ones.", "threshold_shift_of_all_cells_V": {"mean": 0.051, "standard_error": 0.065, "cells": 128, "mean_from_the_stack_with_no_layer": 0.316}, "r2SCAN": {"vacuum_step_hafnia_less_silica_eV": -2.298, "slab_gap_eV": 4.179, "highest_filled_state_shares": {"Si": 0.03, "O": 0.95, "Hf": 0.0, "Sc": 0.01, "Be": 0.02}, "lowest_empty_state_shares": {"Si": 0.0, "O": 0.4, "Hf": 0.59, "Sc": 0.0, "Be": 0.0}, "threshold_shift_V": -0.104, "largest_force_left_eV_per_angstrom": 0.091, "dopants": {"Be": {"effective_coordination_number": 3.24, "oxygen_bond_angstrom": 1.569, "share_of_its_oxygens_on_Si": 0.67, "share_of_its_oxygens_on_Hf": 0.4}, "Sc": {"effective_coordination_number": 3.74, "oxygen_bond_angstrom": 2.009, "share_of_its_oxygens_on_Si": 0.88, "share_of_its_oxygens_on_Hf": 0.0}}, "Si_O_Si_bridges": 39, "oxygens_on_one_Si": 18, "O_O_bonds": 0}, "structure_from_the_learned_potentials": {"cell_angstrom": [10.5, 10.5, 28.0], "elements": "Si O O O O O Si Si Si O O Si O O O O Si O Si O O Si Si O O O Si O O Si O O Si Si O Si O Si O O Si Si Si O O O O O Si O O O O O O O O O Si O O O Si O Si O Si O O O Si O Hf Hf Hf O O O O O O O O O O O O Hf Hf Hf O O Hf Hf Hf O Hf Hf O Hf Hf O O O O O Hf O O O Hf Hf O Hf O O O Hf O Hf O O O O O O O O Hf O O O O O O Hf Hf Hf O Hf O O O O Sc O Be Sc O Be O Be O O O Be Be O O Be O", "tags": "11100010111010010101100000010100011110001100100101010010101101101001010122221122211221111112112221212121112211112111221221111222221221212221112211111111111111111", "positions_angstrom": [[9.858, 7.336, 14.544], [8.856, 5.376, 9.936], [5.05, 9.959, 10.102], [1.648, 9.165, 5.646], [3.771, 7.743, 5.268], [7.476, 1.032, 5.909], [2.211, 0.885, 11.976], [8.667, 5.42, 8.323], [7.933, 5.828, 14.387], [2.746, 10.211, 11.027], [6.454, 4.038, 10.651], [5.131, 8.196, 6.056], [9.324, 1.731, 12.294], [7.151, 5.95, 8.203], [3.136, 3.356, 7.212], [9.12, 9.479, 12.112], [9.757, 3.975, 6.3], [10.114, 8.716, 15.327], [4.71, 3.02, 7.184], [4.75, 2.115, 11.29], [1.815, 4.276, 9.406], [0.182, 9.459, 6.262], [2.316, 7.725, 5.965], [6.136, 0.165, 7.932], [9.752, 8.157, 5.925], [8.655, 4.036, 7.489], [6.038, 0.501, 6.372], [0.883, 0.212, 12.666], [9.465, 2.635, 5.495], [1.956, 3.899, 10.955], [4.958, 1.707, 6.246], [1.26, 6.576, 5.546], [10.224, 6.617, 6.11], [3.922, 9.096, 10.834], [1.925, 2.925, 16.339], [5.782, 2.665, 10.198], [9.335, 5.912, 15.41], [5.891, 5.716, 7.214], [1.317, 1.88, 8.513], [0.708, 3.971, 7.017], [6.411, 0.039, 9.497], [4.03, 4.976, 12.789], [0.189, 0.71, 8.672], [9.818, 6.382, 7.682], [5.361, 8.868, 14.765], [0.458, 9.828, 7.838], [9.933, 0.17, 5.547], [6.884, 1.483, 10.039], [9.016, 1.282, 6.263], [1.779, 2.295, 11.255], [6.062, 6.858, 6.04], [10.383, 0.395, 10.222], [9.345, 1.273, 7.884], [4.539, 5.926, 8.105], [3.517, 7.815, 9.884], [2.402, 7.455, 7.575], [6.698, 10.049, 12.755], [9.585, 5.311, 5.372], [9.97, 0.34, 11.799], [3.415, 4.435, 11.377], [4.741, 8.423, 7.626], [4.37, 8.427, 12.201], [6.189, 10.133, 14.289], [5.104, 2.772, 8.728], [7.568, 9.143, 11.687], [5.697, 9.625, 5.549], [1.774, 3.389, 8.082], [0.763, 4.636, 11.793], [5.662, 4.224, 6.614], [5.348, 5.878, 12.569], [3.788, 7.325, 8.382], [7.55, 9.554, 10.109], [4.426, 4.486, 22.292], [7.927, 9.738, 22.31], [6.176, 1.822, 21.195], [7.926, 0.706, 20.917], [7.883, 7.488, 17.038], [3.198, 0.318, 15.715], [6.178, 8.444, 22.679], [4.428, 3.233, 20.707], [7.93, 8.488, 20.724], [7.473, 10.299, 15.345], [6.29, 7.22, 19.046], [6.174, 5.633, 22.724], [6.173, 0.387, 22.731], [10.035, 4.184, 17.853], [4.693, 2.449, 16.803], [1.604, 9.771, 15.458], [2.874, 6.154, 17.529], [6.144, 6.318, 17.185], [6.428, 10.062, 17.966], [4.426, 0.706, 20.91], [9.206, 10.497, 16.299], [9.379, 6.048, 17.501], [4.426, 9.74, 22.307], [0.926, 0.707, 20.91], [0.926, 4.487, 22.297], [8.198, 3.109, 18.55], [4.429, 8.485, 20.723], [3.488, 2.118, 15.215], [7.925, 4.486, 22.295], [1.508, 9.647, 17.368], [2.676, 0.39, 22.728], [2.675, 8.101, 14.977], [0.743, 6.85, 17.322], [2.761, 5.786, 13.367], [2.678, 7.076, 21.204], [9.673, 3.194, 22.67], [2.204, 5.499, 15.753], [0.655, 6.779, 13.795], [4.271, 3.274, 18.632], [0.775, 8.396, 18.631], [9.679, 8.446, 22.68], [7.651, 8.681, 18.675], [8.117, 1.807, 16.932], [8.397, 7.318, 13.805], [7.927, 5.961, 20.912], [9.676, 1.824, 21.199], [2.412, 4.457, 18.596], [9.678, 7.077, 21.205], [2.678, 5.634, 22.725], [2.517, 7.392, 19.067], [9.417, 9.646, 18.092], [6.644, 5.669, 15.277], [2.749, 1.936, 19.027], [2.678, 3.194, 22.662], [0.922, 3.234, 20.713], [9.678, 0.389, 22.732], [2.676, 1.823, 21.193], [7.926, 3.234, 20.71], [6.231, 2.329, 18.838], [9.676, 5.634, 22.725], [0.928, 5.959, 20.911], [8.216, 4.793, 13.15], [0.927, 8.484, 20.723], [6.252, 1.103, 16.815], [0.926, 9.741, 22.306], [6.177, 7.076, 21.203], [6.175, 3.192, 22.664], [1.094, 2.949, 18.41], [4.705, 5.059, 17.879], [7.608, 4.904, 17.878], [4.428, 5.959, 20.906], [2.676, 8.446, 22.677], [7.398, 5.547, 11.236], [4.281, 3.579, 13.676], [5.454, 7.404, 12.302], [9.839, 3.509, 12.82], [9.825, 1.998, 19.08], [1.199, 5.315, 13.203], [3.177, 1.376, 13.205], [4.19, 8.175, 15.403], [4.419, 7.252, 16.64], [0.214, 0.784, 15.468], [6.935, 7.626, 11.702], [4.281, 2.37, 12.632], [1.454, 4.18, 15.487], [9.505, 7.264, 19.131], [5.51, 1.073, 14.792], [2.193, 6.663, 14.573], [0.678, 4.057, 14.176]]}, "structure_after_r2SCAN": {"cell_angstrom": [10.5, 10.5, 28.0], "elements": "Si O O O O O Si Si Si O O Si O O O O Si O Si O O Si Si O O O Si O O Si O O Si Si O Si O Si O O Si Si Si O O O O O Si O O O O O O O O O Si O O O Si O Si O Si O O O Si O Hf Hf Hf O O O O O O O O O O O O Hf Hf Hf O O Hf Hf Hf O Hf Hf O Hf Hf O O O O O Hf O O O Hf Hf O Hf O O O Hf O Hf O O O O O O O O Hf O O O O O O Hf Hf Hf O Hf O O O O Sc O Be Sc O Be O Be O O O Be Be O O Be O", "tags": "11100010111010010101100000010100011110001100100101010010101101101001010122221122211221111112112221212121112211112111221221111222221221212221112211111111111111111", "positions_angstrom": [[10.156, 7.283, 14.581], [8.9, 5.351, 9.926], [5.202, 9.866, 10.129], [1.648, 9.165, 5.646], [3.771, 7.743, 5.268], [7.476, 1.032, 5.909], [2.376, 0.869, 12.007], [8.667, 5.42, 8.323], [8.241, 5.776, 14.414], [2.905, 10.184, 11.074], [6.512, 4.007, 10.655], [5.131, 8.196, 6.056], [9.47, 1.71, 12.359], [7.151, 5.95, 8.203], [3.136, 3.356, 7.212], [9.288, 9.456, 12.096], [9.757, 3.975, 6.3], [10.428, 8.656, 15.368], [4.71, 3.02, 7.184], [4.838, 2.045, 11.253], [1.887, 4.255, 9.42], [0.182, 9.459, 6.262], [2.316, 7.725, 5.965], [6.136, 0.165, 7.932], [9.752, 8.157, 5.925], [8.655, 4.036, 7.489], [6.038, 0.501, 6.372], [1.031, 0.212, 12.668], [9.465, 2.635, 5.495], [2.128, 3.893, 10.958], [4.958, 1.707, 6.246], [1.26, 6.576, 5.546], [10.224, 6.617, 6.11], [4.048, 9.039, 10.856], [2.258, 2.854, 16.353], [5.848, 2.641, 10.162], [9.641, 5.851, 15.438], [5.891, 5.716, 7.214], [1.317, 1.88, 8.513], [0.708, 3.971, 7.017], [6.509, 0.014, 9.478], [4.264, 4.917, 12.752], [0.189, 0.71, 8.672], [9.818, 6.382, 7.682], [5.652, 8.832, 14.79], [0.458, 9.828, 7.838], [9.933, 0.17, 5.547], [6.964, 1.475, 9.99], [9.016, 1.282, 6.263], [1.93, 2.298, 11.316], [6.062, 6.858, 6.04], [10.459, 0.42, 10.233], [9.345, 1.273, 7.884], [4.539, 5.926, 8.105], [3.557, 7.803, 9.896], [2.402, 7.455, 7.575], [6.89, 10.036, 12.738], [9.585, 5.311, 5.372], [10.117, 0.334, 11.817], [3.6, 4.424, 11.343], [4.741, 8.423, 7.626], [4.53, 8.35, 12.203], [6.47, 10.096, 14.295], [5.104, 2.772, 8.728], [7.744, 9.132, 11.649], [5.697, 9.625, 5.549], [1.774, 3.389, 8.082], [0.975, 4.65, 11.836], [5.662, 4.224, 6.614], [5.572, 5.84, 12.558], [3.788, 7.325, 8.382], [7.694, 9.561, 10.076], [4.799, 4.383, 22.339], [8.299, 9.635, 22.357], [6.549, 1.718, 21.242], [8.299, 0.603, 20.964], [8.248, 7.398, 17.086], [3.517, 0.275, 15.732], [6.55, 8.341, 22.726], [4.8, 3.13, 20.754], [8.302, 8.384, 20.771], [7.771, 10.255, 15.331], [6.668, 7.135, 19.096], [6.547, 5.53, 22.771], [6.546, 0.284, 22.778], [10.394, 4.096, 17.926], [5.026, 2.362, 16.855], [1.953, 9.686, 15.556], [3.236, 6.049, 17.558], [6.497, 6.227, 17.245], [6.872, 9.979, 17.986], [4.799, 0.602, 20.957], [9.503, 10.396, 16.339], [9.744, 5.949, 17.533], [4.798, 9.637, 22.354], [1.298, 0.604, 20.957], [1.299, 4.384, 22.344], [8.562, 3.012, 18.587], [4.801, 8.382, 20.77], [3.84, 2.062, 15.23], [8.297, 4.382, 22.342], [1.97, 9.527, 17.457], [3.049, 0.287, 22.775], [3.011, 8.015, 15.035], [1.095, 6.78, 17.34], [3.024, 5.718, 13.39], [3.05, 6.973, 21.251], [10.045, 3.091, 22.717], [2.542, 5.415, 15.783], [0.96, 6.732, 13.851], [4.628, 3.178, 18.68], [1.155, 8.29, 18.676], [10.052, 8.343, 22.727], [8.05, 8.575, 18.727], [8.449, 1.734, 16.96], [8.7, 7.266, 13.836], [8.299, 5.858, 20.959], [10.048, 1.721, 21.246], [2.774, 4.345, 18.612], [10.05, 6.974, 21.252], [3.051, 5.531, 22.772], [2.876, 7.255, 19.118], [9.813, 9.535, 18.114], [6.962, 5.61, 15.317], [3.104, 1.845, 19.076], [3.05, 3.091, 22.709], [1.294, 3.131, 20.76], [10.05, 0.286, 22.778], [3.049, 1.72, 21.24], [8.298, 3.131, 20.757], [6.594, 2.226, 18.888], [10.049, 5.531, 22.772], [1.3, 5.856, 20.958], [8.493, 4.745, 13.173], [1.299, 8.381, 20.77], [6.591, 1.019, 16.846], [1.299, 9.638, 22.353], [6.55, 6.973, 21.25], [6.548, 3.089, 22.711], [1.455, 2.835, 18.416], [5.067, 4.97, 17.94], [7.97, 4.808, 17.905], [4.8, 5.856, 20.953], [3.049, 8.343, 22.724], [7.516, 5.475, 11.279], [4.532, 3.514, 13.622], [5.657, 7.376, 12.294], [10.113, 3.46, 12.862], [10.188, 1.896, 19.123], [1.458, 5.277, 13.241], [3.36, 1.323, 13.241], [4.525, 8.09, 15.448], [4.778, 7.164, 16.683], [0.553, 0.691, 15.632], [7.135, 7.609, 11.715], [4.453, 2.293, 12.617], [1.783, 4.102, 15.5], [9.872, 7.153, 19.174], [5.81, 1.044, 14.806], [2.501, 6.593, 14.616], [0.962, 4.005, 14.217]]}, "run_times": ["melt and quench of 2 cells with the learned potential PET-MAD, 64 runs (161 atoms): 1,920 to 4,810 s each on 4 vCPUs (AMD EPYC, Intel Xeon).", "r²SCAN relaxation, 128 runs (161 atoms): 111 to 1,269 s each on 16 vCPUs (AMD EPYC, Intel Xeon).", "HSE06 single point, 4 runs (161 atoms): 605 to 812 s each on 16 vCPUs (AMD EPYC, Intel Xeon)."]}